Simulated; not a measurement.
{"formula": "NdEr3S6", "space_group": "P2_1/m", "property": "band gap", "method": {"name": "HSE06, without phonons or spin–orbit coupling", "program": "our DFT code", "known_error": "In our tests on six semiconductors with 4f electrons in the core, HSE06's gap was narrower than the measured one, mostly an edge of absorption, by 0.35 eV on average and by up to 0.6."}, "notes": ["Real 4f levels can lie within the gap, and absorb light below it.", "The remaining notes are on the crystal's structure and ground state.", "Nd and Er are calculated as trivalent, with their 4f electrons held in the core, so those moments and levels are left out. Their PAW files are pslibrary's, regenerated with an added f projector that was set by agreement with VASP."], "structure": {"cell": {"a": 10.992, "b": 3.952, "c": 11.262, "beta": 108.85}, "sites": [["Nd", "2e", 0.0492, 0.25, 0.1952], ["Er", "2e", 0.1614, 0.25, 0.5868], ["Er", "2e", 0.4412, 0.25, 0.3328], ["Er", "2e", 0.6801, 0.25, 0.0019], ["S", "2e", 0.1186, 0.25, 0.9635], ["S", "2e", 0.3944, 0.25, 0.5584], ["S", "2e", 0.4777, 0.25, 0.1117], ["S", "2e", 0.7343, 0.25, 0.7719], ["S", "2e", 0.8027, 0.25, 0.2513], ["S", "2e", 0.9182, 0.25, 0.5932]], "relaxed_in": "r²SCAN", "starting_structure": "a calculated one from the Materials Project"}, "values": {"band_gap_eV": 1.8, "gap_type": "direct", "valence_top_at": "Γ", "conduction_bottom_at": "Γ", "least_direct_gap_eV": 1.8}, "ground_state": {"method": "r²SCAN", "program": "our DFT code", "energy_above_hull_meV_per_atom": 0, "band_gap_eV": 1.33, "magnetic_order_without_4f_moments": "none"}, "run_times": {"this_property": ["Our DFT code, HSE06 single point with band energies (20 atoms, 48 k-points, bands at 2 k-points): 5.2 min on 32 vCPUs (AMD EPYC)."]}}